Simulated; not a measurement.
{"subject": "Segregation of Mg to the coincidence interface of Ru(0001) with Si-terminated 3C-SiC(111)", "series": ["Guests at the coincidence interface of Ru(0001) with Si-terminated 3C-SiC(111), in which the guest changes", "Mg at the interfaces of Ru (hcp), in which the other material or the faces that meet changes"], "method": "Plane-wave PAW r²SCAN, at a cutoff of 450 eV, with no spin–orbit coupling, zero-point energy or entropy. The periodic cell has 156 sites and one guest for every 0.76 nm² of the interface, 9.4 Å from its images. Its size is fixed, and its second interface, whose atoms are held, is 14.8 Å away across the Ru. The learned potential PET-MAD proposed forms at the interface from 19 starts. r²SCAN relaxed 4 of those forms, mostly the likeliest to be lowest. The perfect crystal, in a cell of 96 sites, was searched likewise. The starts had the guest both on sites and in holes, and an atom that it replaces goes to the perfect crystal. A guest beside a vacancy wasn't tried, and a large one may lie lower there. Nor was it tried on the sites of the SiC or inside that, where it may lie lower. Relaxations ran to 0.015 eV/Å, looser than the program's default, on 6 k-points with a Gaussian smearing of 0.25 eV. Each energy is a single point on 31 k-points, at a smearing of 0.15 eV, with a search for lower electronic states, extrapolated to no smearing. In those the program solves a few k-points and interpolates to the rest, which isn't its default, and the search's trials take a coarser mesh. The other cells' meshes are about as dense. The other methods are such single points on r²SCAN's lowest structures, scaled to their own volume of Ru: PBEsol (390 eV, lengths × 0.9954) and RPBE (390 eV, lengths × 1.0116). Neighbours are an element's atoms up to 1.25 times as far as its nearest. A segregation energy is a form's energy less that of the guest's lowest form in the perfect crystal, so a negative one means that the interface binds it. Whether the guest would dissolve or precipitate isn't tested.", "known_errors": "In our tests on 6 cases at interfaces, twice the area moved the lowest segregation energy by 0.04 eV on average (8% of the mean size, and at most 0.11 eV), and the change in the work of separation by 0.07 eV on average (8% of the mean size, and at most 0.18 eV). Harder searches on other potentials found a form over 0.05 eV lower, in the bulk or at the interface, in none of 20 random cases, and on the faces in 4 of 20. None of those tests had a compound wire or SiO2. ", "lab_check": "Too few measurements could be compared to pass or fail our segregation energies at interfaces. Against the only one, a loosely measured enthalpy at Al's interface with Al₂O₃, r²SCAN bound the guest too weakly, by 57% of the measured size.", "clean_interface": {"method": "r²SCAN", "surface_cells_of_wire_and_partner": [4, 3], "angle_between_their_shortest_lattice_vectors_deg": 30.0, "wire_strain_percent": 0, "partner_principal_strains_percent": [1.4, 1.4], "wire_thickness_A": 14.8, "partner_thickness_A": 10.3, "wire_atoms_in_a_full_layer": 12, "wire_atoms_added_at_the_interface": 0, "wires_outer_layers": [{"atoms": 12, "spacing_from_the_partners_first_layer_A": 2.27}], "pairs_across_the_interface": {"Ru-C": {"shortest_A": 2.71}, "Ru-Si": {"shortest_A": 2.44, "within_3.08_A": {"pairs_per_nm2": 23.7, "mean_A": 2.65}}}, "work_of_separation_J_m2": 4.11, "work_of_parting_one_layer_within_the_wire_J_m2": 5.15, "found_by": "learned potentials' searches over translations and the number of the wire's atoms, with the lowest forms relaxed in r²SCAN. The orientation and termination were chosen, and the interface was kept sharp."}, "in_the_perfect_crystal": [{"form": "in place of Ru", "r²SCAN": {"site_without_the_guest": {"neighbours": "12 Ru at a mean 2.67 Å", "Voronoi_volume_A3": 13.5}, "guest_to_neighbours_A": {"Ru": [2.69, 2.69, 2.69, 2.69, 2.69, 2.69, 2.74, 2.74, 2.74, 2.74, 2.74, 2.74]}, "guest_Voronoi_volume_A3": 14.1, "largest_move_of_the_host_A": 0.05, "guest_Bader_charge_e": 1.6}}], "at_the_interface": [{"form": "in place of Ru, 1.0 Å from the plane (the roomiest site)", "such_places_per_nm2": 3.95, "r²SCAN": {"site_without_the_guest": {"neighbours": "9 Ru at a mean 2.70 Å, 1 C at a mean 2.71 Å and 3 Si at a mean 2.86 Å", "Voronoi_volume_A3": 14.3}, "guest_to_neighbours_A": {"C": [2.55], "Ru": [2.69, 2.69, 2.69, 2.8, 2.8, 2.8, 2.88, 2.88, 2.88], "Si": [2.76, 2.77, 2.77]}, "guest_Voronoi_volume_A3": 14.9, "largest_move_of_the_host_A": 0.07, "guest_Bader_charge_e": 1.62, "segregation_energy_eV": -1.19}}, {"form": "in place of Ru, 1.2 Å from the plane", "such_places_per_nm2": 11.84, "r²SCAN": {"site_without_the_guest": {"neighbours": "1 Si at a mean 2.44 Å and 9 Ru at a mean 2.67 Å", "Voronoi_volume_A3": 14.2}, "guest_to_neighbours_A": {"Si": [2.61, 3.2, 3.2], "Ru": [2.67, 2.7, 2.7, 2.71, 2.72, 2.73, 2.73, 2.79, 2.8], "C": [3.29, 3.31, 3.79, 4.05]}, "guest_Voronoi_volume_A3": 15.2, "largest_move_of_the_host_A": 0.3, "guest_Bader_charge_e": 1.58}}, {"form": "in place of Ru, 3.2 Å from the plane", "such_places_per_nm2": 11.84, "r²SCAN": {"site_without_the_guest": {"neighbours": "12 Ru at a mean 2.66 Å", "Voronoi_volume_A3": 13.4}, "guest_to_neighbours_A": {"Ru": [2.59, 2.63, 2.68, 2.68, 2.68, 2.7, 2.7, 2.71, 2.73, 2.76, 2.77, 2.87]}, "guest_Voronoi_volume_A3": 14.0, "largest_move_of_the_host_A": 0.22, "guest_Bader_charge_e": 1.6}}, {"form": "in place of Ru, 3.2 Å from the plane (the tightest site)", "such_places_per_nm2": 3.95, "r²SCAN": {"site_without_the_guest": {"neighbours": "12 Ru at a mean 2.66 Å", "Voronoi_volume_A3": 13.2}, "guest_to_neighbours_A": {"Ru": [2.63, 2.63, 2.63, 2.63, 2.64, 2.64, 2.71, 2.71, 2.71, 2.74, 2.74, 2.74]}, "guest_Voronoi_volume_A3": 13.6, "largest_move_of_the_host_A": 0.07, "guest_Bader_charge_e": 1.59}}], "lowest_form": {"segregation_energy_eV": {"r²SCAN": -1.19, "PBEsol": -1.16, "RPBE": -1.11}, "agreement": "The methods agree on the sign. In r²SCAN, PBEsol and RPBE the interface binds the guest. They span 0.08 eV, or 7% of the largest."}, "cohesion": {"method": "The cell is parted between its two materials by 13 Å of vacuum, with a dipole correction, and relaxed. The change in the work of separation is the guest's energy on the faces less that in its lowest form at the interface (Rice and Wang's measure), so a positive one strengthens it and a negative one embrittles it. This is ideal brittle parting, with no plasticity, and it matters only as far as the guest gathers there. r²SCAN relaxed 3 of the potential's forms on the faces. The two materials stay joined at the cell's second interface.", "lab_check": "This sort missed its lab check, of the sign of a guest's effect on adhesion. With the guest in the lowest form that counted on either face, r²SCAN (in some cases r²SCAN+rVV10) had the right sign in 12 of 13 cases where it lowers a measured adhesion, and in 6 of 11 where it raises one (3 of 11 before we found values on oxides' faces unsound, and stopped counting them). With the guest kept on the wire's face those were 9 of 13 and 9 of 11. Most of the measurements are loose, and a bare face can be far more reactive than a real one.", "doubts": ["Some of these results are doubtful; see the notes after them."], "with_the_guest_on_the_face_of_the_wire": {"form": "in place of Ru, 0.5 Å beyond the outermost plane of the face of Ru", "r²SCAN": {"site_without_the_guest": {"neighbours": "9 Ru at a mean 2.66 Å"}, "guest_off_that_site_A": 0.52, "guest_to_neighbours_A": {"Ru": [2.81, 2.81, 2.82, 2.82, 2.82, 2.82, 3.01, 3.01, 3.01]}, "largest_move_of_the_host_A": 0.07, "guest_Bader_charge_e": 1.51, "change_in_work_function_eV": -0.16, "segregation_energy_eV": -1.73}, "change_in_work_of_separation_eV_per_guest": {"r²SCAN": -0.54, "PBEsol": -0.71, "RPBE": -0.47}, "at_this_coverage": {"r²SCAN": {"J_m2": -0.11, "percent_of_the_clean_work": -2.8}}, "agreement": "The methods agree on the sign. In r²SCAN, PBEsol and RPBE it lowers the work of separation of the interface. They span 0.24 eV, or 34% of the largest."}, "with_the_guest_on_the_face_of_the_other_material": {"form": "added, 2.0 Å beyond the outermost plane of the face of SiC", "r²SCAN": {"guest_to_neighbours_A": {"Si": [2.59, 2.6, 2.6], "C": [2.7]}, "largest_move_of_the_host_A": 0.32, "guest_Bader_charge_e": 1.3, "change_in_work_function_eV": -0.91, "segregation_energy_eV": -1.68}, "change_in_work_of_separation_eV_per_guest": {"r²SCAN": -0.49, "PBEsol": -1.2, "RPBE": -0.81}, "at_this_coverage": {"r²SCAN": {"J_m2": -0.1, "percent_of_the_clean_work": -2.5}}, "agreement": "The methods agree on the sign. In r²SCAN, PBEsol and RPBE it lowers the work of this parting, which isn't the easiest. They span 0.71 eV, or 59% of the largest."}, "notes_on_the_results": {"doubts": ["In r²SCAN, PBEsol and RPBE, on the faces, the cell without the guest is magnetic, and the guest can change its moments."]}}, "structure": {"about": "The lowest form at the interface, relaxed in r²SCAN, in Å, from the guest outwards. The interface is normal to z.", "cell": [[8.113, 4.684, 0.0], [-8.113, 4.684, 0.0], [0.0, 0.0, 25.065]], "atoms": "Mg 0.00 0.00 0.00; C 0.00 0.00 2.55; Ru -1.33 -2.32 -0.30; Ru -1.34 2.32 -0.30; Ru 2.68 0.01 -0.30; Si -0.94 1.63 2.02; Si 1.89 0.00 2.02; Si -0.94 -1.64 2.02; Ru 1.38 -2.41 -0.33; Ru -2.78 0.02 -0.33; Ru 1.40 2.40 -0.33; Ru -0.01 -1.55 -2.43; Ru -1.34 0.79 -2.43; Ru 1.35 0.77 -2.43; Ru -2.68 -1.55 -2.38; Ru 2.69 -1.54 -2.37; Ru 0.00 3.11 -2.37; Si 1.77 3.07 2.00; Si -3.55 -0.01 2.00; Si 1.78 -3.08 2.00; C 2.71 1.56 2.71; C -2.71 1.56 2.71; C 0.00 3.13 2.72; C 0.00 -3.13 2.71; C -2.71 -1.56 2.72; C 2.71 -1.57 2.72; Si 0.00 0.00 4.50; Ru 0.00 0.00 -4.50; Ru 4.07 -2.30 -0.31; Ru 4.09 2.32 -0.31; Ru -4.07 0.79 -2.39; Ru 4.07 0.80 -2.39; Si 4.47 -1.61 2.00; Si 4.48 1.61 2.00; Ru -1.35 -2.35 -4.50; Ru 1.35 -2.34 -4.51; Ru -2.70 0.00 -4.51; Ru -1.36 2.35 -4.50; Ru 2.72 0.01 -4.50; Ru 1.35 2.34 -4.51; Ru 5.41 0.00 -0.21; Ru -5.41 0.00 -0.24; C 0.90 1.55 5.16; C -1.79 0.00 5.16; C 0.89 -1.55 5.16; Si -2.71 1.56 4.57; Si 2.71 1.56 4.57; Si 0.00 3.12 4.57; Si 0.00 -3.13 4.57; Si -2.71 -1.56 4.57; Si 2.70 -1.57 4.57; C 5.41 0.00 2.55; C -5.41 0.00 2.55; Ru 5.39 -1.55 -2.39; Ru -5.40 -1.55 -2.39; C -1.81 3.13 5.16; C 3.62 0.00 5.16; C -1.81 -3.14 5.16; Ru -4.05 -2.33 -4.49; Ru -4.06 2.34 -4.49; Ru 0.00 -1.57 -6.64; Ru 1.36 0.78 -6.64; Ru -1.36 0.79 -6.64; Ru 5.41 0.00 -4.49; Ru -5.41 0.00 -4.50; C -4.51 1.55 5.17; C -4.51 -1.55 5.17; Si 5.41 0.00 4.51; Si -5.41 0.00 4.51; Ru -6.76 0.77 -2.39; Ru 6.76 0.76 -2.39; Si -1.79 0.00 7.05; Si 0.90 1.55 7.05; Si 0.90 -1.55 7.05; Ru -2.70 -1.56 -6.62; Ru 2.70 -1.56 -6.62; Ru 0.00 3.12 -6.62; Si 7.27 -0.01 2.00; Ru 1.35 -3.90 -6.65; Ru -4.06 0.78 -6.65; Ru 4.06 0.78 -6.65; C -0.91 1.58 7.67; C -0.91 -1.58 7.67; C 1.82 0.00 7.67; Si -1.81 3.13 7.05; Si 3.62 0.00 7.05; Si -1.81 -3.13 7.05; Ru 8.08 -0.01 -0.31; C 1.79 3.11 7.67; C -3.59 0.00 7.67; C 1.80 -3.11 7.67; Si -4.51 1.55 7.06; Si -4.51 -1.55 7.06; Ru 5.41 -1.56 -6.64; Ru -5.41 -1.56 -6.65; Ru 0.00 0.00 -8.75; C -7.20 0.00 5.17; C 4.50 -1.58 7.67; C 4.50 1.58 7.67; Ru -1.35 2.34 -8.78; Ru -1.35 -2.34 -8.78; Ru 2.70 0.00 -8.78; Ru 1.35 -2.34 -8.79; Ru -2.70 0.00 -8.79; Ru 1.35 2.34 -8.79; Ru -8.10 0.00 -4.49; Ru 6.76 0.78 -6.65; Si -0.90 1.55 9.57; Si -0.89 -1.55 9.57; Si 1.79 0.00 9.57; Ru -4.05 -2.34 -8.78; Ru 0.00 4.68 -8.78; Ru 4.06 -2.34 -8.78; C 0.00 0.00 10.04; Si -7.20 0.00 7.06; Si -3.61 0.00 9.57; Si 1.81 3.13 9.57; Si 1.81 -3.13 9.57; Ru -5.41 0.00 -8.77; Ru 5.41 0.00 -8.77; C 7.23 0.00 7.67; C -2.70 1.56 10.22; C 0.00 -3.12 10.22; C 2.71 1.56 10.22; Si 4.51 1.55 9.57; Si 4.52 -1.55 9.57; C 0.00 3.12 10.25; C -2.70 -1.56 10.25; C 2.70 -1.56 10.25; Ru 0.00 -1.57 -10.91; Ru -1.36 0.78 -10.91; Ru 1.36 0.79 -10.91; Ru -2.70 -1.56 -10.90; Ru 0.00 3.12 -10.90; Ru 2.71 -1.56 -10.90; C -5.41 0.00 10.04; C 5.41 0.00 10.04; Ru -2.70 3.11 -10.91; Ru -1.34 -3.90 -10.91; Ru 4.05 0.78 -10.91; Ru 2.71 3.11 -10.91; Ru -4.05 0.79 -10.91; Ru 1.34 -3.90 -10.91; Si 7.20 0.00 9.57; Ru 0.00 0.00 12.13; Ru -1.35 2.34 12.08; Ru -1.35 -2.34 12.08; Ru 2.70 0.00 12.08; Ru -2.71 0.00 12.08; Ru 1.36 2.35 12.08; Ru 1.35 -2.35 12.08; Ru -4.05 2.35 12.08; Ru 4.06 2.34 12.08; Ru -5.41 0.00 12.13; Ru 5.41 0.00 12.13; Ru 8.11 0.00 12.08"}, "run_times": ["relaxations with the learned potential PET-MAD, which propose the guest's sites, 3 runs (96 to 156 atoms): 161 to 238 s each on 16 vCPUs (AMD EPYC).", "r²SCAN relaxation, 10 runs (96 to 156 atoms): 79 to 997 s each on 8 vCPUs (AMD EPYC, Intel Xeon).", "r²SCAN single point, with a search for lower electronic states, in the DFT code, 2 runs (96 atoms): 659 to 940 s each on 8 vCPUs (AMD EPYC).", "PBEsol stresses of the perfect crystal, for its lattice, in the DFT code (2 atoms): 13 s on 16 vCPUs (AMD EPYC).", "PBEsol single point, with a search for lower electronic states, in the DFT code, 2 runs (96 atoms): 377 to 482 s each on 8 vCPUs (AMD EPYC).", "RPBE stresses of the perfect crystal, for its lattice, in the DFT code (2 atoms): 13 s on 16 vCPUs (AMD EPYC).", "RPBE single point, with a search for lower electronic states, in the DFT code, 2 runs (96 atoms): 409 to 478 s each on 8 vCPUs (AMD EPYC).", "r²SCAN single point, with a search for lower electronic states, in the DFT code, 5 runs (156 atoms): 580 to 1,094 s each on 16 vCPUs (AMD EPYC, Intel Xeon).", "PBEsol single point, with a search for lower electronic states, in the DFT code, 2 runs (156 atoms): 410 to 613 s each on 16 vCPUs (Intel Xeon).", "RPBE single point, with a search for lower electronic states, in the DFT code, 2 runs (156 atoms): 522 to 647 s each on 16 vCPUs (AMD EPYC, Intel Xeon).", "r²SCAN relaxation (156 atoms): 30 s on one H200.", "r²SCAN relaxation, 4 runs (156 to 157 atoms): 532 to 1,904 s each on 16 vCPUs (AMD EPYC, Intel Xeon).", "r²SCAN single point, with a search for lower electronic states, in the DFT code (156 atoms): 143 s on one H200.", "r²SCAN single point, with a search for lower electronic states, in the DFT code, 2 runs (156 to 157 atoms): 634 to 952 s each on 32 vCPUs (AMD EPYC).", "PBEsol single point, with a search for lower electronic states, in the DFT code, 2 runs (156 to 157 atoms): 481 to 790 s each on 32 vCPUs (Intel Xeon).", "PBEsol single point, with a search for lower electronic states, in the DFT code (156 atoms): 67 s on one H200.", "RPBE single point, with a search for lower electronic states, in the DFT code, 2 runs (156 to 157 atoms): 656 to 888 s each on 32 vCPUs (AMD EPYC, Intel Xeon).", "RPBE single point, with a search for lower electronic states, in the DFT code (156 atoms): 71 s on one H200."]}